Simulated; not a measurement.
{"formula": "NiCuZn4", "space_group": "C2/m", "property": "relaxed structure and formation energy", "method": {"name": "r²SCAN", "program": "dft", "known_error": "On alloys and other crystals with few anions or none in our tests, it missed measured formation enthalpies by 0.05 eV per atom and volumes by 1.5% on average. Its competing phases and elements may have used any of our builds. Put on one zero, their energies agreed within 0.13 meV per atom in nine of ten, but about one magnetic run in fifty ended in another state."}, "notes": ["A learned potential took the relaxation's first steps, and DFT finished it. No distortion of lower symmetry was looked for, except any that an order of spins or orbitals brings, so the crystal may be unstable against one.", "The hull is built from a list of measured and predicted phases of these elements, in the same method. Most of those were relaxed by a learned potential and then loosely by DFT, which in a few left the potential's cell as it was.", "In our tests the cohesive energies of 22 transition metals missed by 0.4 eV per atom on average, and a compound carries its elements' errors in proportion.", "The states at the Fermi level are averaged over about 0.1 eV.", "A label such as Zn1 counts that element's sites, in the structure's order.", "The formation energy is relative to ferromagnetic fcc Ni, fcc Cu and hcp Zn.", "Our list of phases has no other structure of this formula, so none was compared."], "caution": "Some of these results are doubtful; see the notes after them.", "values": {"formation_energy_eV_per_atom": -0.128, "energy_above_hull_meV_per_atom": 47, "cohesive_energy_eV_per_atom": 2.53, "band_gap_eV": 0.0, "states_at_fermi_level_per_eV_per_atom": 0.27, "unenhanced_sommerfeld_coefficient_mJ_per_K2_per_mol_of_atoms": 0.63, "density_g_per_cm3": 8.42, "volume_Å3_per_atom": 12.61, "magnetic_order": "none", "dimensions_of_bonding": 3, "is_polar": false, "nearest_neighbours_Å": {"Ni–Zn": 2.48, "Cu–Zn": 2.52}, "neighbours": {"Ni": "10 Zn (4 at 2.48, 4 at 2.49 and 2 at 2.97 Å), 2 Cu at 2.93 Å and 2 Ni at 2.98 Å", "Cu": "10 Zn (4 at 2.52, 4 at 2.53 and 2 at 2.95 Å) and 2 Ni at 2.93 Å", "Zn1": "2 Ni at 2.49 Å, 3 Cu (2 at 2.53 and 1 at 2.95 Å) and 9 Zn at 2.62 to 3.00 Å", "Zn2": "3 Ni (2 at 2.48 and 1 at 2.97 Å), 2 Cu at 2.52 Å and 9 Zn at 2.59 to 3.00 Å"}, "shortest_distances_of_other_pairs_Å": {"Cu–Cu": 2.98}, "lowest_mixture_of_other_formulas": [{"formula": "Ni16Zn53", "space_group": "Cmce", "share_of_atoms": 0.435, "formation_energy_eV_per_atom": -0.201, "structure_is_from": "the Materials Project"}, {"formula": "Cu5Zn8", "space_group": "I-43m", "share_of_atoms": 0.433, "formation_energy_eV_per_atom": -0.126, "structure_is_from": "the Materials Project"}, {"formula": "NiZn", "space_group": "P4/mmm", "share_of_atoms": 0.132, "formation_energy_eV_per_atom": -0.254, "structure_is_from": "the Materials Project"}], "energy_above_that_mixture_meV_per_atom": 47}, "structure": {"cell": {"a": 9.166, "b": 2.979, "c": 5.853, "beta": 108.69}, "sites": [["Ni", "2a", 0, 0, 0], ["Cu", "2c", 0, 0, 0.5], ["Zn", "4i", 0.3393, 0, 0.6763], ["Zn", "4i", 0.3422, 0, 0.1645]], "relaxed_in": "r²SCAN", "before_relaxation": {"source": "a calculated one from the Alexandria database", "space_group": "C2/m", "cell": {"a": 10.89, "b": 2.742, "c": 5.548, "beta": 105.05}, "sites": [["Ni", "2a", 0, 0, 0], ["Cu", "2c", 0, 0, 0.5], ["Zn", "4i", 0.3409, 0, 0.6752], ["Zn", "4i", 0.3444, 0, 0.1657]]}}, "notes_on_the_results": {"notes": ["The crystal's relaxation moved far from the starting structure.", "No lower state came from starting with parallel or opposed spins."]}, "run_times": {"relaxation_and_ground_state": ["The learned potential PET-OMat, first guess at the structure, which DFT may not use (6 atoms): 11 s on 4 vCPUs (AMD EPYC).", "r²SCAN single point, 8 runs (6 atoms): from 10 s (480 k-points, light settings) to 23 s (1,152 k-points) on 4 vCPUs (AMD EPYC), summing to 2.1 min.", "r²SCAN single point, 4 runs (12 atoms, 240 k-points, spin-polarised, light settings): 12 to 16 s each on 16 vCPUs (AMD EPYC), summing to 55 s.", "r²SCAN relaxation, 3 runs (6 atoms): from 10 s (525 k-points, 5 steps) to 28 s (540 k-points, 20 steps) on 16 vCPUs (AMD EPYC), summing to 53 s.", "r²SCAN single point with band energies (6 atoms, 600 k-points, bands at 776 k-points): 10 s on 16 vCPUs (AMD EPYC).", "Together these used 41 vCPU-minutes."]}}